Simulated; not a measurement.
{"formula": "CH2ClHgN5", "space_group": "P2_1/c", "property": "refractive index and optical absorption", "method": {"name": "r²SCAN+rVV10 by independent particles, moved to HSE06's gap, without excitons, local fields, phonons or spin–orbit coupling", "program": "dft", "known_error": "In our tests on 54 crystals with direct gaps over 1.2 eV, it missed the refractive index measured below the gap by 3% on average, while Abbe numbers were about a quarter too high, and absorption near the edge was often only half the measured."}, "notes": ["Local fields, which are strong in a molecule or a molecular ion, would lower the index most along its bonds, and can halve the birefringence. If p, d or f levels of Hg form a band edge, spin–orbit coupling mixes them, which can brighten a weak or forbidden transition, though not one that parity forbids, and can shrink the spread between polarisations.", "The onsets share the error of HSE06's gap. In our tests on 150 semiconductors to which it gave 1 to 4 eV, HSE06 missed the measured gap by 0.3 eV on average, and was up to about 1 eV too narrow in ionic ones.", "The remaining notes are on the crystal's structure and ground state.", "The gap in r²SCAN+rVV10 is typically 20 to 30% too narrow, by our tests."], "caution": "The crystal's structure or ground state is in some doubt; see the notes after the results.", "values": {"refractive_index_at_long_wavelengths": 1.91, "electronic_permittivity": 3.64, "refractive_index_at_589_nm": 1.95, "refractive_index_at_589_nm_by_polarisation": {"along b": 1.81, "at 4° from c": 1.99, "nearly perpendicular to the bc plane": 2.04}, "birefringence_at_long_wavelengths": 0.214, "birefringence_at_589_nm": 0.23, "abbe_number": 32, "onset_of_direct_absorption_at_1_per_μm_eV": 4.54, "onset_above_band_gap_eV": 0.58, "onset_of_direct_absorption_at_10_per_μm_eV": 5.09, "direct_absorption_at_589_nm_per_μm": 0, "efficiency_of_an_ideal_solar_cell_0.5_μm_thick_by_direct_absorption_percent": 0.0}, "structure": {"cell": {"a": 8.115, "b": 6.774, "c": 11.547, "beta": 131.05}, "sites": [["Hg", "4e", 0.0877, 0.2446, 0.1604], ["C", "4e", 0.4137, 0.7019, 0.0347], ["N", "4e", 0.2312, 0.6418, 0.005], ["N", "4e", 0.2953, 0.551, 0.1336], ["N", "4e", 0.4151, 0.1483, 0.32], ["N", "4e", 0.4208, 0.7071, 0.4364], ["N", "4e", 0.4968, 0.0543, 0.2635], ["H", "4e", 0.2862, 0.7123, 0.3231], ["H", "4e", 0.4326, 0.1746, 0.0324], ["Cl", "4e", 0.0579, 0.1547, 0.8894]], "relaxed_in": "r²SCAN+rVV10", "starting_structure": "a measured one from the Crystallography Open Database"}, "ground_state": {"method": "r²SCAN+rVV10", "program": "dft", "energy_above_hull_meV_per_atom": 268, "magnetic_order": "none"}, "notes_on_the_results": {"notes": ["Every transition is moved up by 0.98 eV, which makes the least direct gap 4.02 eV, as in HSE06. The band gap in HSE06 is 3.96 eV, and without phonons nothing is absorbed between the two.", "The transition across r²SCAN+rVV10's least direct gap, at Γ, is weak: its Kane energy 2|p|²/m is 0.06 eV, as a mean over polarisations. The first transition at that point whose mean Kane energy is 1 eV or more lies 1.46 eV higher.", "Direct absorption that is under 1 per μm, but can still matter in a thick piece, begins at the least direct gap of 4.02 eV.", "Some polarisation reaches 1 per μm at 4.40 eV, and at 4.78 eV all of them do, a spread of 0.38 eV. The first polarisation lies at 13° from c and the last along b, 90° apart.", "Up to 11 eV, the mean ε₂, smoothed, has peaks of 2.4 at 5.6 eV, 4.3 at 7.1 eV, 3.9 at 7.6 eV and 4.7 at 8.7 eV.", "The remaining notes are on the crystal's structure and ground state.", "Learned potentials relaxed some other structures of this formula and put them higher, and DFT didn't calculate them, so one may still be lower."]}, "run_times": {"this_property": ["HSE06 single point with band energies (40 atoms, 24 k-points, bands at 5 k-points): 41 s on 32 vCPUs (AMD EPYC).", "r²SCAN+rVV10 single point with independent-particle optics, 2 runs (40 atoms, 36 k-points): 29 s (1 k-point for the optics, 60 empty bands) and 5.9 min (108 empty bands) on 16 vCPUs (AMD EPYC).", "Together these used 2.1 vCPU-hours."]}}